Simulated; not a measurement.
{"fragment": "Al(CH3)2Cp", "formula": "AlC7H11", "abbreviations": {"Cp": "cyclopentadienyl, C5H5"}, "face": "RuAl(100)", "about": "Part of a network of reactions for the thermal atomic layer deposition of RuAl on itself. The slab was cut from the crystal at rev-vdW-DF2's lattice (a = 2.993 Å), and is 8.8 Å thick, with its lowest 57% of atoms held and Al outermost. In rev-vdW-DF2 it had the lowest surface energy of 8 endings of 5 low-index faces that aren't polar, each in its smallest cell, at chemical potentials midway between those of the film's equilibria with its two neighbouring solids. In rev-vdW-DF2's tests of this slab with Cl, CO and an adatom, a finer k-mesh than the energies' moved an energy of adsorption by up to 0.02 eV (0.9%), a wider cell (where the site was the same) by 0.02 eV (0.9%), and more held layers by 0.02 eV (1.2%), where the percentages are of those energies' mean size.", "method": "Plane-wave PAW DFT. rev-vdW-DF2 made the structures and vibrations, from starts that learned potentials proposed, and r²SCAN+rVV10, optB88-vdW and RPBE are single points on those structures. optB88-vdW is close kin to rev-vdW-DF2, so their agreement shows little, and RPBE has no dispersion, so it binds large fragments too weakly. A star marks what is adsorbed. Each fragment is alone in its cell on a clean face, where a film that grows is crowded and rough. Energies are electronic, with no zero-point energy unless they say so. The slab is Al48Ru36, with its lowest 48 atoms held, in a cell of 1.07 nm² by 25 Å, with a dipole correction. Its k-mesh is 2×2 shifted for structures and 3×3 for energies, which are extrapolated from a Gaussian smearing of 0.2 eV. Each energy had a search for lower electronic states. rev-vdW-DF2's also tested for a magnet, and the other methods have spin only where it found one. Free molecules and solids were relaxed in rev-vdW-DF2 too, in cells and meshes of their own, and each method has one cutoff for them and the slab. Atoms count as bonded within 1.22 times the sum of their covalent radii plus 0.1 Å, and hollows of different stacking aren't told apart. Wavenumbers are with the slab held still, so by the reduced mass the stretch of a bond to one of its atoms is too low, by up to about half where that atom is much the lighter.", "search": "The learned potential PET-MAD relaxed 112 starts, which were made by docking it at random sites. It then tried 96 changes to the lowest. Another learned potential relaxed 144 more starts. DFT relaxed 5 of the proposed structures.", "known_errors": ["Against 9 binding energies of H, O and small molecules on Ru, Rh and Ir, derived from measurements, the mean absolute error was 0.33 eV (29% of the mean size) in rev-vdW-DF2, 0.49 (43%) in r²SCAN+rVV10, 0.33 (29%) in optB88-vdW and 0.29 (25%) in RPBE. In rev-vdW-DF2, all of them were too strong. RPBE's error is mostly that of NH₃ and two alkanes, which it binds too weakly or not at all. In rev-vdW-DF2, 7 differences between them of over 0.2 eV (0.61 on average) were 25% off, and 100% had the right sign. So rev-vdW-DF2 missed our pass mark (0.2 eV and 25%, with differences under 50% off and 85% right in sign). Trends between faces are barely tested. No measured case had a halogen, a precursor or a large ligand, or was on Mo or a compound.", "In all 26 whole reactions that were checked against tabulated enthalpies (of metal halides, carbonyls and RuO₄), all four methods put the way from the gaseous precursor to the film too far uphill, by a mean 1.6 to 1.9 eV a molecule (47% to 57% of the mean size). Their spread doesn't show this error, and how it's shared among the steps is unknown.", "A random 75 early fragments were searched again, about three times as hard and from another seed. In rev-vdW-DF2 that found a state over 0.1 eV lower (3% of a mean formation energy) in 6 of them, by at most 0.8 eV. The larger ones among them had had about 50 to 65 starts on PET-MAD, where later ones have 112."], "first_starts_that_became_something_else_on_PET-MAD": {"Al(cyclo[CH3CHCHCHCHCH])(CH3)*": 1, "Al(cyclo[CH2CHCHCHCHCH])(CH3)* + H*": 1}, "adsorption_energy_eV": {"reaction": "Al(CH3)2Cp(g) → Al(CH3)2(Cp)*", "rev-vdW-DF2": -1.62, "r²SCAN+rVV10": -1.59, "optB88-vdW": -1.66, "RPBE": -0.22, "range": "1.44 eV, 113% of their mean size (0.07 eV without RPBE)", "signs": "agree"}, "formation_energy_eV": {"reaction": "Al(solid) + 7 CH4(g) → Al(CH3)2(Cp)* + 8.5 H2(g)", "rev-vdW-DF2": 5.42, "r²SCAN+rVV10": 6.3, "optB88-vdW": 5.19, "RPBE": 7.6, "range": "2.41 eV, 39% of their mean size (1.11 eV without RPBE)", "signs": "agree"}, "desorption": {"about": "Whole, by detailed balance with an ideal gas, assuming that every collision sticks with no barrier, on 15 sites a nm². It may react sooner. The adsorbate's atoms vibrate harmonically on a rigid slab, with imaginary modes and those under 50 cm⁻¹ raised to that, which understates the entropy of what is loosely bound.", "°C": [200, 300, 400], "rev-vdW-DF2_zero_point_change_on_adsorbing_eV": -0.05, "free_energy_of_adsorption_at_10_Pa_eV": {"rev-vdW-DF2": [-0.13, 0.19, 0.5], "r²SCAN+rVV10": [-0.1, 0.22, 0.53], "optB88-vdW": [-0.17, 0.15, 0.46]}, "log10_rate_constant_per_s": {"rev-vdW-DF2": [2.5, 5.5, 7.5], "r²SCAN+rVV10": [2.8, 5.7, 7.8], "optB88-vdW": [2.1, 5.1, 7.3], "range": [0.7, 0.6, 0.5]}, "unbound_at_this_structure_or_too_weakly_bound_for_a_rate_in": ["RPBE"]}, "in_rev-vdW-DF2": {"bonded": "Al to 3 Al and 1 Ru; C to 1 Al (×4)", "bonds_to_the_slab_Å": {"Al1–Al(s)": [2.51, 2.69, 2.94], "Al1–Ru(s)": [2.7], "C6–Al(s)": [2.44], "C10–Al(s)": [2.14], "C12–Al(s)": [2.11], "C18–Al(s)": [2.12]}, "own_bonds_Å": {"Al1–C2": 1.99, "Al1–C6": 2.06, "Al1–C10": 2.37, "C10–C12": 1.57, "C12–C14": 1.48, "C14–C16": 1.37, "C10–C18": 1.58, "C16–C18": 1.47}, "bader_charge_e": -1.65, "bader_charges_e": {"Al1": 2.06, "C2": -0.7, "C6": -0.82, "C10": -0.79, "C12": -0.53, "C14": -0.14, "C16": -0.13, "C18": -0.53}, "work_function_eV": {"clean": 3.36, "with_it": 3.52}, "d_band_centre_of_the_bonded_atoms_when_clean_eV": -1.24, "largest_move_of_a_slab_atom_Å": 0.33, "wavenumbers_cm-1": "66 97 109 114 136 142 155 168 188 222 233 241 260 310 349 492 526 547 552 592 615 627 660 668 720 753 801 812 873 881 944 972 990 1068 1077 1105 1184 1195 1213 1227 1312 1370 1384 1394 1401 1475 2839 2873 2895 2932 2938 2944 2955 2979 2985 3061 3082", "poses_and_their_eV_above_it_on_the_structures_mesh": [["Al to 3 Al and 1 Ru; C to 1 Al (×4)", 0.0], ["Al to 4 Al and 1 Ru; C to 1 Al (×2)", 0.04], ["Al to 4 Al and 1 Ru; C to 1 Al (×4)", 0.09], ["Al to 4 Al and 1 Ru; C to 1 Al (×4)", 0.2]], "structure_Å": "Al1 0.00 0.00 1.73; C2 -0.90 1.20 3.04; H3 -1.97 0.94 3.14; H4 -0.86 2.28 2.80; H5 -0.44 1.09 4.03; C6 -0.01 -1.89 2.55; H7 0.85 -1.82 3.24; H8 0.04 -2.94 2.18; H9 -0.94 -1.87 3.15; C10 2.28 0.54 2.10; H11 1.79 0.45 3.10; C12 3.49 -0.47 2.09; H13 3.32 -1.37 2.70; C14 4.64 0.35 2.51; H15 5.60 -0.07 2.80; C16 4.35 1.69 2.51; H17 5.05 2.48 2.80; C18 2.96 1.96 2.08; H19 2.43 2.71 2.68; Ru(s) -0.49 0.02 -0.93; Al(s) -0.95 2.20 0.02; Al(s) 1.78 0.49 0.03; Al(s) -0.07 -2.16 0.13; Al(s) 3.97 -1.17 0.16; Al(s) 3.17 2.84 0.16"}, "notes_on_the_results": {"doubts": ["It has a ring that lies on the slab, and holds its Al by only one carbon, so it's well on the way to splitting."]}, "run_times": ["a search for a fragment's poses with the learned potential PET-MAD (103 atoms): 821 s on 16 vCPUs (AMD EPYC).", "relaxations with a learned potential, and not DFT (103 atoms): 34 s on one shared H100.", "rev-vdW-DF2 relaxation of a slab, 6 runs (84 to 103 atoms): 28 to 265 s each on 16 vCPUs (AMD EPYC).", "rev-vdW-DF2 single point on a slab, with a search for lower electronic states, 4 runs (84 to 103 atoms): 19 to 315 s each on 16 vCPUs (AMD EPYC).", "r²SCAN+rVV10 single point on a slab, with a search for lower electronic states, 2 runs (84 to 103 atoms): 89 to 193 s each on 16 vCPUs (AMD EPYC).", "optB88-vdW single point on a slab, with a search for lower electronic states, 2 runs (84 to 103 atoms): 42 to 62 s each on 16 vCPUs (AMD EPYC).", "RPBE single point on a slab, with a search for lower electronic states, 2 runs (84 to 103 atoms): 21 to 39 s each on 16 vCPUs (AMD EPYC).", "rev-vdW-DF2 force constants of an adsorbate by finite differences in the DFT code, 4 runs (103 atoms): 433 to 689 s each on 16 vCPUs (AMD EPYC)."]}